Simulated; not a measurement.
{"formula": "Ca5YAu6", "space_group": "Immm", "property": "plasma frequency and Fermi velocity", "method": {"name": "r²SCAN", "program": "The DFT code and BoltzTraP2 26.3.1", "known_error": "In our tests on 28 metals, its plasma frequencies missed the measured ones by 13% in the median and were mostly too high, most of all in the magnets Fe and FeSn, at 1.7 and 2.6 times the measured."}, "notes": ["BoltzTraP2 interpolated the bands from 6084 irreducible k-points. The sums over the Fermi surface are at 300 K, without spin–orbit coupling. The plasma frequency is Drude's, unscreened. All electrons are taken to have one mean free path λ, which isn't calculated. Correlations that make electrons heavier are left out."], "values": {"plasma_frequency_eV": 5.38, "rms_fermi_velocity_1e5_m_per_s": 6.62, "resistivity_times_mean_free_path_1e-16_ohm_m2": 12.2, "lowest_plasma_frequency_eV": 4.81, "highest_plasma_frequency_eV": 5.88, "resistivity_times_mean_free_path_along_best_axis_1e-16_ohm_m2": 10.3, "resistivity_times_mean_free_path_along_worst_axis_1e-16_ohm_m2": 14.8}, "structure": {"cell": {"a": 5.101, "b": 7.166, "c": 15.336}, "sites": [["Ca", "2a", 0, 0, 0], ["Ca", "4i", 0, 0, 0.3286], ["Ca", "4j", 0.5, 0, 0.1645], ["Y", "2d", 0.5, 0, 0.5], ["Au", "4h", 0, 0.2316, 0.5], ["Au", "8l", 0, 0.2573, 0.1612]], "relaxed_in": "r²SCAN", "starting_structure": "a calculated one from the Alexandria database"}, "ground_state": {"method": "r²SCAN", "program": "dft", "energy_above_hull_meV_per_atom": 33, "magnetic_order": "none"}, "notes_on_the_results": {"notes": ["The plasma frequency is 5.88 eV along b, 5.39 along a and 4.81 along c, with a root mean square of 5.38. On their own k-mesh, these sums have 0.59 states per eV and atom at the Fermi level.", "The resistivity times λ is 10.3 × 10⁻¹⁶ Ω m² along b, 12.3 along a and 14.8 along c, with a harmonic mean of 12.2."]}, "run_times": {"this_property": ["r²SCAN single point with band energies, 19 runs (12 atoms, 160 k-points): from 10 s (bands at 50 k-points) to 72 s (bands at 869 k-points) on 16 vCPUs (AMD EPYC), summing to 13 min.", "BoltzTraP2, band interpolation and Boltzmann transport, 5 runs (12 atoms): from 6 s (7 bands, 50 irreducible k-points) to 26 s (8 bands, 2,236 irreducible k-points) on 4 vCPUs (Intel Xeon), summing to 57 s.", "BoltzTraP2, band interpolation and Boltzmann transport (12 atoms, 8 bands, 6,084 irreducible k-points): 2.1 min on 32 vCPUs (Intel Xeon).", "Together these used 4.6 vCPU-hours."]}}